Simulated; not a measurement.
{"series": "Al(CH3CH(CH3)O)Cl2*, on the clean faces of conductors", "what_changes": "the face", "about": "These values are gathered from the members' own records, and the series may have further members that aren't given here. A pair of members is compared in the methods that have both. The methods disagree on it if two put it in opposite orders, each by more than any stated margin, and it's otherwise too close to tell if one is within that margin. Signs are counted likewise. A percentage is null where the mean size is within the margin. Agreement between methods doesn't show that they're right.", "quantities": [{"quantity": "the energy of Al(CH3CH(CH3)O)Cl2(g) → Al(CH3CH(CH3)O)Cl2*, in eV", "methods_and_checks": ["Plane-wave PAW DFT. rev-vdW-DF2 made the structures and vibrations, from starts that learned potentials proposed, and r²SCAN+rVV10, optB88-vdW and RPBE are single points on those structures. optB88-vdW is close kin to rev-vdW-DF2, so their agreement shows little, and RPBE has no dispersion, so it binds large fragments too weakly. A star marks what is adsorbed. Each fragment is alone in its cell on a clean face, where a film that grows is crowded and rough. Energies are electronic, with no zero-point energy unless they say so. Against 9 binding energies of H, O and small molecules on Ru, Rh and Ir, derived from measurements, the mean absolute error was 0.33 eV (29% of the mean size) in rev-vdW-DF2, 0.49 (43%) in r²SCAN+rVV10, 0.33 (29%) in optB88-vdW and 0.29 (25%) in RPBE. In rev-vdW-DF2, all of them were too strong. RPBE's error is mostly that of NH₃ and two alkanes, which it binds too weakly or not at all. In rev-vdW-DF2, 7 differences between them of over 0.2 eV (0.61 on average) were 25% off, and 100% had the right sign. So rev-vdW-DF2 missed our pass mark (0.2 eV and 25%, with differences under 50% off and 85% right in sign). Trends between faces are barely tested. No measured case had a halogen, a precursor or a large ligand, or was on Mo or a compound. In all 26 whole reactions that were checked against tabulated enthalpies (of metal halides, carbonyls and RuO₄), all four methods put the way from the gaseous precursor to the film too far uphill, by a mean 1.6 to 1.9 eV a molecule (47% to 57% of the mean size). Their spread doesn't show this error, and how it's shared among the steps is unknown."], "members": [{"member": "Al₃Ti(110)", "rev-vdW-DF2": -2.67, "r²SCAN+rVV10": -2.82, "optB88-vdW": -2.72, "RPBE": -1.47}, {"member": "γ-TiAl(110)", "rev-vdW-DF2": -2.61, "r²SCAN+rVV10": -2.8, "optB88-vdW": -2.67, "RPBE": -1.48}], "agreement": {"margin": 0.05, "all methods but RPBE": {"on_each_member's_sign": {"agree": 2, "disagree": 0}, "on_each_pair's_order": {"agree": 0, "disagree": 0, "too_close_to_tell": 1}}, "all methods": {"on_each_member's_sign": {"agree": 2, "disagree": 0}, "on_each_pair's_order": {"agree": 0, "disagree": 0, "too_close_to_tell": 1}}, "r²SCAN+rVV10 against rev-vdW-DF2": {"on_each_member's_sign": {"agree": 2, "disagree": 0}, "on_each_pair's_order": {"agree": 0, "disagree": 0, "too_close_to_tell": 1}, "mean_difference": -0.17, "mean_absolute_difference_as_percent_of_the_mean_size": 6.4, "mean_absolute_difference_in_changes_between_members_as_percent_of_their_mean_size": 66.7}, "optB88-vdW against rev-vdW-DF2": {"on_each_member's_sign": {"agree": 2, "disagree": 0}, "on_each_pair's_order": {"agree": 0, "disagree": 0, "too_close_to_tell": 1}, "mean_difference": -0.055, "mean_absolute_difference_as_percent_of_the_mean_size": 2.1, "mean_absolute_difference_in_changes_between_members_as_percent_of_their_mean_size": 16.7}, "RPBE against rev-vdW-DF2": {"on_each_member's_sign": {"agree": 2, "disagree": 0}, "on_each_pair's_order": {"agree": 0, "disagree": 0, "too_close_to_tell": 1}, "mean_difference": 1.17, "mean_absolute_difference_as_percent_of_the_mean_size": 44.1, "mean_absolute_difference_in_changes_between_members_as_percent_of_their_mean_size": 116.7}}}]}